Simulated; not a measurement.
{"material": "A free film of β (C2/m) Ga2O3 with (001) faces, 6 layers of cations thick, at -2% biaxial strain, bare", "series": ["A free film of β (C2/m) Ga2O3 with (001) faces, 6 layers of cations thick, bare. What changes is the strain."], "method": "Plane-wave PAW DFT in VASP 6.6.1, with static nuclei and a 600 eV cutoff, on a neutral periodic film of Ga12O18 with 14 Å of vacuum and a dipole correction. It was cut from the crystal's r²SCAN+rVV10 structure (indexed on a cell of 12.246, 3.042 and 5.813 Å at 90.0°, 103.8° and 90.0°), with a face of 2.981 × 6.183 Å at 76.0°. Energies are on a 3×3 k-mesh that is shifted off Γ. Levels are on a 6×4 one with Γ, which can miss a band's edge, and so are HSE06's energies, as differences from r²SCAN+rVV10's. One-shot HSE06 is HSE06's energy and levels on r²SCAN+rVV10's orbitals, without self-consistency. There is no vibrational energy, substrate or electrode. The learned potential PET-MAD, with an electrostatic term of ours, relaxed 259 arrangements of a face on 2 cuts of the crystal, with the inside held, and then 28 whole films. It also relaxed 16 starts made from the forms that like films take at another thickness or strain, in a smaller cell or in a like compound. With steps from PET-MAD, r²SCAN+rVV10 relaxed 5 structures, and this is the lowest that keeps the phase. The others ended +0.44, +0.60, +0.68 and +0.72 eV from it. No larger cell was searched, and no other phase unless this film or a like one fell into it. Every atom was free, with no symmetry. The other functionals' values are single points on that structure and on its crystal's. By our own marks, a film keeps its phase if at most a twentieth of its middle layers' bonds break, as few are new, and as vectors they lie within 0.35 Å of the crystal's on average. A bond that moves by over 1.2 Å counts as broken.", "known_errors": ["r²SCAN+rVV10's bare surface energies, as means over Wulff shapes, against 17 measured on oxides, nearly all by calorimetry on powders: 28% off on average (our mark is 25%), and 7 are too large in size; the changes between them are 79% off (mark 50%), and 37 of 49 go the right way. This missed our marks. The measurements disagree too: monoclinic ZrO2 has 3.45 J/m² by its heat of solution (Radha et al., 2009), and 1.93 by that of adsorbing water (Drazin and Castro, 2015).", "r²SCAN+rVV10's shifts of the outer atoms, against 18 from diffraction on TiO2, Al2O3, MgO and ZnO: 64% off on average (our mark is 40%), and 12 are too large in size; 16 of 18 have the right sign. This missed our marks.", "The crystals' ionisation energies in HSE06, one-shot or self-consistent, against 9 from photoemission on oxides and GaN: 7% off on average (our mark is 10%), and 3 are too large in size; the changes between them are 71% off (mark 50%), and 24 of 27 go the right way. This missed our marks.", "A search with twice the effort, from another seed, found a lower form, by over 0.02 J/m², in 0 of 40 bare films that keep their phase. The largest gain was 0.00 J/m², or 0% of their mean surface energy.", "The records give the forms so found, but a film with no such start may have missed as much.", "In PBEsol, Quantum ESPRESSO's energies for each area differ from VASP's by 1.1% on average, in 82 of our bare films.", "On average over the 11 of our bare Ga2O3 films that had both, one-shot HSE06 differs from self-consistent HSE06 by 0.3% in the energy for each area, +0.09 eV (+1.2%) in the ionisation energy and +0.02 eV (+0.5%) in the gap."], "thickness_at_the_crystal's_density_nm": 1.72, "r²SCAN+rVV10_phase": "Of the 28 bonds that its middle has as cut, it has broken 0, and it has made 0 new. As vectors they lie 0.09 Å from the crystal's. The coordination there is 4.9. So it keeps its phase.", "energies": {"about": "The film's energy over that of its crystal under the same strain, for the area of its two faces, so it's their mean.", "surface_energy_J_per_m2": {"r²SCAN+rVV10": 1.679, "r²SCAN": 1.436, "PBEsol": 1.29, "LDA": 1.505, "one-shot HSE06": 1.231, "spread_as_percent_of_the_main_value": 27}, "the_compound's_usual_phase": "β (C2/m)", "the_film's_energy_over_that_phase's_crystal_meV_per_cation": {"r²SCAN+rVV10": 333.1, "r²SCAN": 295.3, "PBEsol": 266.2, "LDA": 285.7, "one-shot HSE06": 256.7}, "its_own_crystal's_part_of_that_meV_per_cation": {"r²SCAN+rVV10": 20.6, "r²SCAN": 28.1, "PBEsol": 26.2, "LDA": 5.7, "one-shot HSE06": 27.6}}, "r²SCAN+rVV10_stress": {"about": "The film's stress beyond its crystal's, as the mean of its two faces. It's positive where a face would shrink, and x is along the cell's first axis.", "surface_stress_N_per_m": {"xx": -3.4, "yy": 1.14, "xy": -0.01}, "the_crystal's_own_GPa": {"xx": -8.54, "yy": -4.92, "xy": 0.0}}, "levels_eV": {"the_top's_vacuum_over_the_bottom's": {"r²SCAN+rVV10": 0.0, "r²SCAN": 0.0, "PBEsol": 0.0, "LDA": 0.0}, "about_the_edges": "Against the vacuum beside each face. The film's own edges are its last filled and first empty levels, wherever in the film they lie. The crystal's edges are those of the bulk, placed by the mean potential at the middle layers' cations, so they leave out surface states and confinement.", "the_film's_own_edges": {"r²SCAN+rVV10": {"top": {"ionisation_energy": 7.18, "electron_affinity": 5.4}, "bottom": {"ionisation_energy": 7.17, "electron_affinity": 5.4}, "gap": 1.77}, "one-shot HSE06": {"top": {"ionisation_energy": 8.05, "electron_affinity": 5.09}, "bottom": {"ionisation_energy": 8.05, "electron_affinity": 5.08}, "gap": 2.96}}, "the_crystal's_edges": {"r²SCAN+rVV10": {"top": {"ionisation_energy": 8.61, "electron_affinity": 5.48}, "bottom": {"ionisation_energy": 8.6, "electron_affinity": 5.47}, "gap": 3.13}, "one-shot HSE06": {"top": {"ionisation_energy": 9.44, "electron_affinity": 5.14}, "bottom": {"ionisation_energy": 9.44, "electron_affinity": 5.14}, "gap": 4.3}}}, "r²SCAN+rVV10_structure": {"about": "Coordinations are Hoppe's effective ones, with their weighted bond lengths. An anion's charge is Bader's, with its hydrogens'. A face's anions are those down to 1.2 Å under its outer layer of cations.", "space_group_within_0.05_A": "C2/m", "its_cut_leaves_two_like_faces": true, "the_crystal": {"coordination": 4.9, "bond_A": 1.919, "bader_charge_e": 1.96, "anions": ["4 O on 3 cations at 1.88 Å, -1.30 e", "2 O on 4 cations at 1.99 Å, -1.31 e"]}, "layers_of_cations_from_the_top": {"coordination": [3.9, 4.8, 4.9, 4.9, 4.8, 3.9], "bond_A": [1.856, 1.897, 1.916, 1.916, 1.897, 1.856], "bader_charge_e": [1.9, 1.96, 1.96, 1.96, 1.96, 1.9]}, "spacings_between_them_A": [2.969, 2.729, 2.942, 2.729, 2.969], "their_changes_from_the_crystal's_percent": [0.8, -1.8, -0.2, -1.8, 0.7], "each_face's_anions_and_any_foreign_ones_inside": {"top": ["1 O on 2 cations at 1.79 Å, -1.19 e", "2 O on 3 cations at 1.87 Å, -1.30 e"], "bottom": ["1 O on 2 cations at 1.79 Å, -1.19 e", "2 O on 3 cations at 1.87 Å, -1.30 e"]}, "cell_A": [[2.981, 0.0, 0.0], [1.491, 6.001, 0.0], [0.0, 0.0, 30.3]], "fractional_positions": {"O": "0.9510 0.0957 0.7688; 0.6678 0.6623 0.7468; 0.3362 0.3257 0.7021; 0.0441 0.9116 0.6730; 0.7178 0.5636 0.6367; 0.4144 0.1717 0.6052; 0.0812 0.8380 0.5838; 0.7741 0.4524 0.5475; 0.4649 0.0716 0.5197; 0.1488 0.7030 0.4803; 0.8395 0.3222 0.4525; 0.5320 0.9365 0.4162; 0.1988 0.6028 0.3948; 0.8946 0.2108 0.3633; 0.5685 0.8630 0.3270; 0.2748 0.4490 0.2979; 0.9435 0.1126 0.2532; 0.6594 0.6792 0.2312", "Ga": "0.8246 0.3489 0.7381; 0.0748 0.8482 0.7351; 0.2982 0.4027 0.6444; 0.5620 0.8765 0.6329; 0.9322 0.1370 0.5580; 0.1873 0.6259 0.5391; 0.4264 0.1487 0.4609; 0.6815 0.6376 0.4420; 0.0511 0.8979 0.3671; 0.3142 0.3717 0.3557; 0.5366 0.9267 0.2649; 0.7861 0.4260 0.2619"}}, "notes_on_the_results": {"doubts": ["It lies on another cut of the crystal than the one that breaks the fewest bonds, on which it ended higher or left its phase. Like films may lie on either cut, and a difference between them can be mainly due to that."]}, "run_times": ["a crystal's r²SCAN+rVV10 relaxation in VASP, with steps from PET-MAD, 2 runs (10 atoms): 616 to 642 s each on 16 vCPUs (AMD EPYC, Intel Xeon).", "a search of the faces with the learned potential PET-MAD, 3 runs (30 atoms): 94 to 178 s each on 16 vCPUs (AMD EPYC).", "a film's r²SCAN+rVV10 relaxation in VASP, with steps from PET-MAD, 5 runs (30 atoms): 365 to 785 s each on 16 vCPUs (AMD EPYC, Intel Xeon).", "relaxations with the learned potential PET-MAD, 3 runs (30 atoms): 19 to 32 s each on 8 vCPUs (AMD EPYC, Intel Xeon).", "a film's single points in VASP, in r²SCAN+rVV10, r²SCAN, PBEsol and the LDA, with Bader's charges by critic2 (30 atoms): 431 s on 16 vCPUs (AMD EPYC).", "a film's one-shot HSE06 single point in VASP, after one in r²SCAN+rVV10 (30 atoms): 768 s on 16 vCPUs (AMD EPYC).", "a crystal's single points in VASP, in r²SCAN+rVV10, r²SCAN, PBEsol and the LDA, with Bader's charges by critic2, 2 runs (10 atoms): 252 to 253 s each on 8 vCPUs (AMD EPYC).", "a crystal's one-shot HSE06 single point in VASP, after one in r²SCAN+rVV10, 3 runs (10 atoms): 401 to 496 s each on 16 vCPUs (AMD EPYC).", "a crystal's single points in VASP, in r²SCAN+rVV10, r²SCAN, PBEsol and the LDA, with Bader's charges by critic2 (10 atoms): 281 s on 16 vCPUs (Intel Xeon)."]}